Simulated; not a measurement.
{"formula": "HgCN2", "space_group": "P2_1/c", "property": "dielectric response", "method": {"name": "r²SCAN perturbation theory for the field, and r²SCAN+rVV10 finite displacements for the vibrations, at 0 K", "program": "dft", "known_error": "In our tests against measurements, in r²SCAN, electronic permittivities of main-group and closed-shell compounds were typically 4% too high (65 crystals), and static ones under 20 were 4% off (85, mostly measured at room temperature)."}, "notes": ["The indices and the reflectance, at normal incidence, hold well below the gap and above the vibrations, and the polarisability is by Clausius and Mossotti's relation. A single permittivity is a mean over directions, and the single index and the reflectance follow from the mean electronic permittivity. The principal indices are listed lowest first, and the birefringence is their spread.", "Tensors have x along a and y in the plane of a and b, and a Born tensor is that of the atom at its site's listed position, with a row for each direction of the field. An element's sites are numbered in the structure's order.", "The listed frequencies are harmonic, at Γ and transverse, with each degenerate set given once. Stability away from Γ wasn't calculated.", "The values leave out spin–orbit coupling.", "The remaining notes are on the crystal's structure and ground state.", "The gap in r²SCAN+rVV10 is typically 20 to 30% too narrow, by our tests."], "caution": "The crystal's structure or ground state is in some doubt; see the notes after the results.", "structure": {"cell": {"a": 5.488, "b": 6.997, "c": 6.724, "beta": 111.48}, "sites": [["Hg", "4e", 0.0075, 0.1138, 0.2557], ["C", "4e", 0.434, 0.6386, 0.7753], ["N", "4e", 0.1835, 0.6385, 0.7086], ["N", "4e", 0.3344, 0.1365, 0.6702]], "relaxed_in": "r²SCAN+rVV10", "starting_structure": "a calculated one from the Materials Project"}, "values": {"static_permittivity": 11.2, "electronic_permittivity": 4.56, "ionic_permittivity": 6.67, "refractive_index": 2.14, "principal_refractive_indices": [1.777, 2.053, 2.513], "birefringence": 0.736, "reflectance_below_the_gap": 0.131, "electronic_polarisability_Å3_per_formula_unit": 7.78, "static_permittivity_tensor": [[10.9, 0, 1.6], [0, 10.3, 0], [1.6, 0, 12.5]], "electronic_permittivity_tensor": [[6.17, 0, 0.67], [0, 4.21, 0], [0.67, 0, 3.31]], "born_charges_e": [{"site": "Hg", "mean": 2.35, "tensor": [[2.57, -0.07, 0.22], [-0.55, 2.49, -0.05], [0.06, -0.04, 1.98]]}, {"site": "C", "mean": 1.39, "tensor": [[4.28, 0.03, 1.51], [-0.06, -0.45, -0.06], [1.41, -0.02, 0.33]]}, {"site": "N1", "mean": -1.99, "tensor": [[-3.54, 0.06, -1.01], [0.03, -1.18, 0.02], [-0.72, 0, -1.25]]}, {"site": "N2", "mean": -1.75, "tensor": [[-3.31, -0.04, -0.72], [0, -0.86, -0.07], [-0.74, -0.07, -1.07]]}], "infrared_active_frequencies_cm-1": [54, 57, 93, 126, 130, 151, 170, 189, 190, 289, 333, 429, 468, 576, 580, 704, 744, 1232, 1241, 2089, 2101], "permittivity_that_each_adds": [0.19, 0.86, 2.72, 0.04, 0.24, 0.76, 0.44, 0.66, 0.09, 0.0, 0.3, 0.0, 0.06, 0.02, 0.0, 0.0, 0.03, 0.0, 0.05, 0.0, 0.21], "other_optical_frequencies_cm-1": [32, 32, 56, 62, 69, 116, 125, 142, 143, 165, 165, 231, 235, 339, 434, 472, 580, 588, 705, 745, 1239, 1241, 2083, 2092], "highest_polar_longitudinal_frequency_cm-1": 2204}, "ground_state": {"method": "r²SCAN+rVV10", "program": "dft", "energy_above_hull_meV_per_atom": 439, "magnetic_order": "none"}, "notes_on_the_results": {"notes": ["Of the 6.67 that the ions add to the mean permittivity, 2.72 comes from the vibration at 93 cm⁻¹ (kinetic energy 63% N, 22% C and 15% Hg), 0.86 from that at 57 cm⁻¹ (91% Hg) and 0.76 from that at 151 cm⁻¹ (72% N, 18% Hg and 10% C). The lowest vibration that adds 0.1 or more is at 54 cm⁻¹ (96% Hg), and adds 0.19. The polar vibrations' mean frequency, weighted by what each adds and taken over inverse squares, is 96 cm⁻¹.", "The lowest optical vibration's kinetic energy is 84% Hg and 11% N, and the highest one's 68% C and 32% N.", "The structure's symmetry forbids piezoelectricity.", "The remaining notes are on the crystal's structure and ground state.", "Another structure of this formula, one from the Materials Project in space group Pbca, lies 29 meV per atom below the crystal."]}, "run_times": {"this_property": ["r²SCAN+rVV10 finite-difference Γ-point phonons with their ground state (16 atoms, 72 k-points): 4.7 min on 16 vCPUs (AMD EPYC).", "r²SCAN DFPT permittivity and Born charges with their ground state (16 atoms, 72 k-points, 360-point k-mesh for the field's response in a reduced basis): 3.8 min on 16 vCPUs (Intel Xeon).", "Together these used 2.3 vCPU-hours."]}}